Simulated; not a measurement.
{"formula": "Ga3AlO6", "space_group": "P-1", "property": "Bader charges", "method": {"name": "r²SCAN, with Bader's analysis of the density", "program": "our DFT code", "known_error": "In our tests on over 100 crystals, our DFT code's and VASP's mean charges of an element differed by 0.01 e in the median, and by about 0.3 e at most, in perchlorates, where our DFT code's match a calculation with all the electrons."}, "notes": ["Sites are numbered by element in the order of the structure's list, and are given only where an element's atoms differ by 0.05 e or more.", "A Bader charge is not an oxidation state: in a salt it's usually smaller, and in an alloy it also counts how the atoms share the space.", "Our own script averages the atoms' charges, and gives any maximum of the density on a bond between two like atoms of a non-metal or metalloid to those atoms.", "The remaining notes are on the crystal's structure and ground state.", "The gap in r²SCAN is typically 20 to 30% too narrow, by our tests."], "structure": {"cell": {"a": 6.001, "b": 6.244, "c": 6.498, "alpha": 71.31, "beta": 62.51, "gamma": 76.06}, "sites": [["Ga", "2i", 0.0764, 0.3186, 0.1892], ["Ga", "2i", 0.1054, 0.1787, 0.7049], ["Ga", "2i", 0.401, 0.8149, 0.2957], ["Al", "2i", 0.4206, 0.6808, 0.8207], ["O", "2i", 0.0618, 0.6551, 0.0613], ["O", "2i", 0.1294, 0.9929, 0.248], ["O", "2i", 0.2335, 0.3286, 0.3884], ["O", "2i", 0.2851, 0.6709, 0.6145], ["O", "2i", 0.3706, 0.998, 0.7633], ["O", "2i", 0.4497, 0.352, 0.9365]], "relaxed_in": "r²SCAN", "starting_structure": "an ordered model of a disordered alloy, made by putting other elements into a structure from the Materials Project or the Crystallography Open Database and relaxing it with the learned potential PET-OMat"}, "values": {"mean_charges_e": {"Ga": 1.97, "Al": 2.59, "O": -1.42}, "charges_of_unlike_sites_e": {"Ga1": 2.02, "Ga2": 1.95, "Ga3": 1.95, "O1": -1.41, "O2": -1.33, "O3": -1.43, "O4": -1.43, "O5": -1.42, "O6": -1.5}, "mean_basin_volumes_Å3": {"Ga": 7.9, "Al": 3.3, "O": 12.4}}, "ground_state": {"method": "r²SCAN", "program": "our DFT code", "energy_above_hull_meV_per_atom": 3, "magnetic_order": "none"}, "run_times": {"this_property": ["Our DFT code, r²SCAN single point with Bader charges (20 atoms, 210 k-points): 11 s on 16 vCPUs (AMD EPYC)."]}}